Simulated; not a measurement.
{"formula": "La8RuAl2", "space_group": "C2/m", "property": "orbital make-up of the electronic states", "method": {"name": "r²SCAN, with Löwdin's projections of the states", "program": "our DFT code", "known_error": "In our tests on 61 crystals, our DFT code and VASP agreed within 0.05 eV on a centre and 1 point on a share nine times in ten, but another choice of orbitals often changes a share by 10 to 60% of itself, and typically moves a centre by 0.1 eV, or by 0.3 for an early metal's d and 0.7 for a metal's p."}, "notes": ["Our DFT code projects the states on free atoms' orbitals, made orthogonal by Löwdin's method, and our own script averages over energy, so counts and shares are approximate.", "A shell's centre is the mean energy of the middle 80% of its filled states, over all its element's atoms, and its marks are the means around their 10% and 90% points. Its count includes its share of the bonds, so a formally empty shell has one too.", "Energies are from the Fermi level, and states are counted down to −12 eV, or −17 for La 5d and Al 3p. A shell may have gaps between its marks, so its centre is a mean and needn't be a level. Weight in a distant band can pull a mark far out, and the centre too.", "Densities of states are of both spins, and are converged to about 5%, except beside narrow peaks and in dips. Those at the Fermi level are averaged over about 0.1 eV, so beside a steep edge they take in its tail.", "The rest of the states lies in shells that aren't named, such as most elements' outer s, or in no orbital, as between the atoms. Most metals' empty p shells aren't projected on, so their neighbours' counts and shares take in part of that weight.", "The d shell of La is wide enough to take in part of the neighbours' states, so its weight in the filled states and at the Fermi level can be too high.", "The f shell of La is empty in the free atom, so its count is mixed in from other states, and its weight in the filled states and at the Fermi level depends much on the projection."], "structure": {"cell": {"a": 18.664, "b": 5.504, "c": 6.978, "beta": 111.14}, "sites": [["La", "4i", 0.0929, 0, 0.4027], ["La", "4i", 0.15, 0, 0.9225], ["La", "4i", 0.2888, 0, 0.7482], ["La", "4i", 0.4954, 0, 0.2174], ["Ru", "2a", 0, 0, 0], ["Al", "4i", 0.3237, 0, 0.3116]], "relaxed_in": "r²SCAN", "starting_structure": "a calculated one from the Alexandria database"}, "values": {"filled_shells": {"La 5d": {"electrons_per_atom": 2.3, "centre_eV": -1.36, "lower_mark_eV": -3.4, "upper_mark_eV": -0.3}, "La 4f": {"electrons_per_atom": 0.2, "centre_eV": -1.08, "lower_mark_eV": -2.6, "upper_mark_eV": -0.2}, "Ru 4d": {"electrons_per_atom": 7.3, "centre_eV": -2.12, "lower_mark_eV": -2.7, "upper_mark_eV": -1.1}, "Al 3p": {"electrons_per_atom": 2.1, "centre_eV": -1.29, "lower_mark_eV": -2.2, "upper_mark_eV": -0.5}}, "states_at_the_fermi_level_per_eV_per_atom": 0.8, "mean_states_per_eV_per_atom_in_ranges_from_the_fermi_level": {"−1.5 to 0 eV": 1.05, "−0.3 to 0 eV": 0.84, "0 to 0.3 eV": 0.96, "0 to 1.5 eV": 1.29}, "shares_at_the_fermi_level_percent": {"La 5d": 72, "La 4f": 9, "Ru 4d": 4, "Al 3p": 4, "the rest": 10}, "states_at_the_fermi_level_per_eV_per_atom_of_its_element": {"La 5d": 0.8, "La 4f": 0.096, "Ru 4d": 0.38, "Al 3p": 0.19}}, "ground_state": {"method": "r²SCAN", "program": "our DFT code", "energy_above_hull_meV_per_atom": 39, "magnetic_order": "none"}, "notes_on_the_results": {"notes": ["Within 1.5 eV of the Fermi level the density of states, per eV and atom and averaged over about 0.1 eV, is highest (2.15) at the upper end of that range. Within 1.5 eV of the Fermi level it is lowest (0.77) at −0.05 eV."]}, "run_times": {"this_property": ["Our DFT code, r²SCAN single point with density of states (11 atoms, 294 k-points, 1,690-point k-mesh for the density of states): 90 s on 16 vCPUs (AMD EPYC)."]}}